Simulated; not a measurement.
{"formula": "Y2CrGaC", "space_group": "P4/mmm", "property": "optical response and colour of a metal", "method": {"name": "r²SCAN", "program": "dft", "known_error": "In our tests on 21 metals, its reflectance near 633 nm missed the measured one by 4 percentage points in the median, but by 19 to 28 in copper, TiN and AuAl₂, and in an earlier test by 38 in VN."}, "notes": ["The spectrum is that of independent particles, without local fields or spin–orbit coupling. The free electrons' damping isn't calculated, but taken as 0.1 eV. The transitions between bands are smeared by 0.1 eV, and their lifetimes, which would smooth peaks and dips, are left out.", "A reflectance is a flat surface's at normal incidence, and the colour is that of its mirror reflection in daylight. They and ε are means over polarisations. The film is free-standing and has that mean ε, and the sunlight is AM1.5G. The sphere is far smaller than the wavelength, and a value for a range is a mean over photon energy. The dip is the lowest clear local minimum from 390 to 750 nm, and its place is only rough.", "These are the figures of the magnetic order that is given, and can change much with that order. The plasma energy and colour can be far off if the moments are false.", "The lowest plasmon is taken as the first energy at which ε₁ rises through zero with an ε₂ under 2, or under 5 if that zero is sharp. The strongest peak of energy loss can lie far higher. Over 8 eV ε₁ often grazes zero, so the plasmon can be many eV wide, and another zero could have counted. Its energy hasn't been tested against measurement.", "The remaining notes are on the crystal's structure and ground state.", "r²SCAN puts the magnetic metals Cr, Fe and Co too low in energy beside many of their compounds, so one that has been made can seem unstable, most of all where that element is among its competing phases.", "r²SCAN can give a metal moments that are too large, or that the real one lacks, and can choose the wrong order."], "values": {"unscreened_plasma_energy_of_free_electrons_eV": 2.64, "least_unscreened_plasma_energy_over_polarisations_eV": 2.2, "polarisation_of_plasmon_and_onset": "along c", "lowest_plasmon_eV": 14.39, "interband_onset_eV": null, "reflectance_percent": {"450 nm": 47, "550 nm": 50, "633 nm": 48, "650 nm": 48}, "permittivity_at_633_nm": {"ε1": 6.8, "ε2": 19}, "dip_in_reflectance": {"wavelength_nm": 420, "reflectance_percent": 45}, "interband_ε2": {"0.5 eV": 21, "0.75 eV": 20, "1 eV": 28, "1.25 eV": 17, "1.5 eV": 18, "2 eV": 19, "3 eV": 13, "5 eV": 5.9}, "colour_CIELAB": {"L*": 75, "a*": -1, "b*": 2, "C*": 2}, "sunlight_absorbed_by_an_opaque_piece_percent": 51, "daylight_through_a_10_nm_film_percent": 25, "width_of_hyperbolic_range_eV": 0.0, "absorption_of_a_small_sphere_in_water_um2_per_um3": {"400 to 700 nm": 15, "700 to 1350 nm": 5.6}, "mean_interband_ε2_from_800_to_2500_nm": 20}, "structure": {"cell": {"a": 4.958, "c": 3.918}, "sites": [["Y", "2e", 0, 0.5, 0.5], ["Cr", "1a", 0, 0, 0], ["Ga", "1c", 0.5, 0.5, 0], ["C", "1b", 0, 0, 0.5]], "relaxed_in": "r²SCAN", "starting_structure": "a calculated one from the Alexandria database"}, "ground_state": {"method": "r²SCAN", "program": "dft", "energy_above_hull_meV_per_atom": 52, "magnetic_order": "antiferromagnetic"}, "notes_on_the_results": {"notes": ["The free electrons' plasma energy is 2.64 eV (2.2 across c and 3.3 along c). The plasmon is given for light polarised along c, where the crystal conducts best. That polarisation's ε₁ first rises through zero at 0.67 eV, but with an ε₂ of 24 that is too damped to count as a plasmon. The lowest zero that is sharp, or has little loss, is the plasmon at 14.39 eV.", "Up to 8 eV, the mean ε₂ of the transitions between bands has local peaks of 28 at 1.0 eV and 6.0 at 6.4 eV. For light polarised along c, the ε₂ of the transitions between bands is already over 1 at 0.3 eV, the lowest energy that is looked at, so no onset is given. A clear window, in which it stays under 1 just above the plasmon, is looked for only where the plasmon lies under 5 eV.", "The absorption of a small sphere of it in water has no strong, clear peak between 0.5 and 5 eV, but rises to 83 μm² per μm³ by 5 eV. The sphere's plasmon needs ε₁ near −3.5 and a small ε₂.", "From 2.21 eV to 2.85 eV, ε₁ is negative for one polarisation and positive for another, and that is the widest of several such stretches. But to count as hyperbolic it has to be larger in size than ε₂ in both, and no such range is 0.05 eV wide. Within that stretch it comes nearest at 2.52 eV, where ε is 5.4 + 16i across c and −3.7 + 14i along c."]}, "run_times": {"this_property": ["r²SCAN single point with independent-particle optics (10 atoms, 448 k-points, 112-point k-mesh for the optics, 140 bands, k·p interpolation between the k-points, spin-polarised): 3.1 min on 4 vCPUs (Intel Xeon)."]}}